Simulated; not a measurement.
{"formula": "Bi4Te5Se", "space_group": "C2/m", "property": "band gap", "method": {"name": "HSE06, without phonons or spin–orbit coupling, but for the values that name the coupling", "program": "dft"}, "notes": ["The change that spin–orbit coupling makes to the gap is from HSE06 made self-consistent with it.", "In our tests on 16 gaps under 4 eV, HSE06 with the coupling was 0.2 eV narrower than measured on average, and it can be 1 eV narrower in an ionic crystal.", "Coordinates of k are in the reciprocal axes of the conventional cell."], "caution": "Some of these results are doubtful; see the notes after them.", "values": {"band_gap_eV": 0.06, "gap_type": "indirect", "valence_top_at": "zone-boundary point k = (0, 0, 0.5)", "conduction_bottom_at": "zone-boundary point k = (1, 0, 0)", "least_direct_gap_eV": 0.38, "least_direct_gap_at": "zone-boundary point k = (1, 0, 0)", "band_gap_with_spin_orbit_eV": 0.0}, "structure": {"cell": {"a": 19.264, "b": 4.36, "c": 8.583, "beta": 103.84}, "sites": [["Bi", "4i", 0.1726, 0, 0.5785], ["Bi", "4i", 0.484, 0, 0.2442], ["Te", "2a", 0, 0, 0], ["Te", "4i", 0.3309, 0, 0.6853], ["Te", "4i", 0.3305, 0, 0.1561], ["Se", "2c", 0, 0, 0.5]], "relaxed_in": "r²SCAN+rVV10", "starting_structure": "a calculated one from the Alexandria database"}, "ground_state": {"method": "r²SCAN+rVV10", "program": "dft", "energy_above_hull_meV_per_atom": 99, "band_gap_eV": 0.0, "band_gap_with_spin_orbit_eV": 0.0, "magnetic_order": "none"}, "notes_on_the_results": {"notes": ["With the coupling, any gap is under 0.05 eV.", "The remaining notes are on the crystal's structure and ground state.", "The ground state's bands, in r²SCAN+rVV10, touch or overlap only slightly, and that functional can close a real gap.", "Spin–orbit coupling takes the ground state's density of states at the Fermi level from 0.04 to 0.17 per eV per atom."], "on_the_method": {"known_error": "In our tests on 27 semiconductors to which it gave under 1 eV, HSE06 missed the measured gap by 0.2 eV on average."}}, "run_times": {"this_property": ["HSE06 single point with band energies, 9 runs (10 atoms): from 16 s (15 k-points, bands at 5 k-points) to 61 s (48 k-points, bands at 5 k-points) on 16 vCPUs, summing to 5.6 min.", "HSE06+SOC single point with band energies (10 atoms, 30 k-points, bands at 1 k-point): 6.3 min on 16 vCPUs (AMD EPYC).", "Together these used 3.2 vCPU-hours."]}}